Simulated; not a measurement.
{"formula": "As2Te3", "space_group": "C2/m", "property": "a dopant's or impurity's charge states, levels and formation energy", "of": {"defect": "Y on As's site", "site": ["As", "4i", 0.1175, 0, 0.4386]}, "series": ["Guests on As's site in As2Te3 (C2/m)", "Y on As's site in different crystals"], "results": {"r²SCAN+rVV10": {"method": {"name": "r²SCAN+rVV10 supercell at one k-point, searched from several starting structures in PBEsol, corrected for its size, and set against HSE06's band edges, with the energies of the states that are stable or nearly so from a larger supercell of 100 atoms at four k-points", "program": "VASP 6.6.1 for the supercells and the alignment of the band edges, and our DFT code for the host's permittivities, gap in HSE06 and competing phases, with our own scripts for the search, the relaxations and the size correction", "known_error": "As it's run here, against 16 measured levels of s and p elements on a site (12 in Si or Ge), this method was 0.09 eV off on average, or 7% of the gap (34% at worst), where guessing mid-gap is 31% off. That passed our mark. It gave no value for 2 more. For impurities of all sorts it missed our pass mark in Ge, since it lacked over a fifth of the levels and it often mistook the change from one guest to another: 29 levels were 24% of the gap off on average, and mostly too high. The tests of the method as it's run here weren't blind: the calculation, and our rules for which values count, were refined after results on those cases had been seen, though nothing was fitted to them. Formation energies were checked only for 8 interstitial 3d metals in Si, and were 0.43 eV (16%) from measured ones on average, and mostly too low.", "formation_energies": "They are VASP's, all lowered by 0.02 eV, which is our DFT code's difference from it on single points at a charge of 0, each with its own elements. That is because VASP's PAW files here are lighter."}, "values": {"host_band_gap_in_HSE06_eV": 0.76, "stable_charges": [0], "transition_levels": [], "formation_energy_with_fermi_level_at_valence_band_top_eV": {"0": 0.73, "-1": 1.78}, "formation_energy_with_fermi_level_in_mid_gap_eV": 0.73, "growth_for_these_energies": {"favours_the_defect": "most", "chemical_potentials_from_elements_at_0_K_eV": {"Y": -4.33, "As": 0.0}, "in_equilibrium_with": ["elemental As", "solid YTe₃ from the Materials Project"]}}, "bader_charges": {"method": "Bader's partition of r²SCAN+rVV10's density in our DFT code, on VASP's structures and spins, in units of e. They are usually much smaller than formal charges.", "by_the_cell's_charge": {"0": {"guest": 1.78, "atom_that_it_replaces": 0.08, "nearest_neighbours": [{"element": "As", "count": 1, "mean_charge": 0.04, "in_the_perfect_crystal": 0.08}, {"element": "Te", "count": 7, "mean_charge": -0.34, "in_the_perfect_crystal": -0.08}]}}}, "second_code": {"method": "Our DFT code repeated the stable states in r²SCAN+rVV10 as single points on VASP's structures and spins, with its own PAW files and its own energies of the elements. It then searched each for a lower electronic state, with the spin free and the atoms held. The structures, the band edges, any change in a larger supercell and any hydrogen-like estimate are taken from the first calculation, so those aren't checked.", "formation_energy_from_the_elements_in_mid_gap": {"VASP_eV": -3.58, "dft_eV": -3.6, "difference_as_percent": -0.5}, "search_by_charge": {"0": "It found no state more than 0.05 eV lower."}}}, "HSE06": {"method": {"name": "HSE06 supercell at one k-point, with the atoms relaxed from where r²SCAN+rVV10 left them after a search in PBEsol, and corrected for its size, with r²SCAN+rVV10's changes of energy in a larger supercell of 100 atoms at four k-points", "program": "Our DFT code, after the semilocal runs in VASP 6.6.1, with our own scripts for the search, the relaxations and the size correction", "known_error": "As it's run here, against 18 measured levels of s and p elements on a site (13 in Si or Ge), this method was 0.08 eV off on average, or 9% of the gap (36% at worst), and mostly too high, where guessing mid-gap is 32% off. That passed our mark. For impurities of all sorts it missed our pass mark in Ge, since it lacked over a fifth of the levels and it often mistook the change from one guest to another: 30 levels were 24% of the gap off on average, and mostly too high. The tests of the method as it's run here weren't blind: the calculation, and our rules for which values count, were refined after results on those cases had been seen, though nothing was fitted to them."}, "values": {"host_band_gap_eV": 0.73, "stable_charges": [0], "transition_levels": []}}, "DD-RSH-CAM": {"method": {"name": "DD-RSH-CAM supercell at one k-point, with the atoms relaxed from where r²SCAN+rVV10 left them after a search in PBEsol, and corrected for its size, with r²SCAN+rVV10's changes of energy in a larger supercell of 100 atoms at four k-points", "program": "Our DFT code, after the semilocal runs in VASP 6.6.1, with our own scripts for the search, the relaxations and the size correction", "known_error": "As it's run here, against 16 measured levels of s and p elements on a site (13 in Si or Ge), this method was 0.10 eV off on average, or 10% of the gap (42% at worst), and mostly too high, where guessing mid-gap is 31% off. That passed our mark. It gave no value for 2 more. For impurities of all sorts it missed our pass mark in Ge, since it lacked over a fifth of the levels and it often mistook the change from one guest to another: 30 levels were 23% of the gap off on average, and mostly too high. The tests of the method as it's run here weren't blind: the calculation, and our rules for which values count, were refined after results on those cases had been seen, though nothing was fitted to them."}, "values": {"host_band_gap_eV": 0.6, "stable_charges": [0], "transition_levels": []}}}, "formation_energy_from_the_elements_in_mid_gap": {"about": "The guest comes from its element at 0 K, and any atom that it replaces returns to its own, so no compound limits their chemical potentials. The Fermi level is in the middle of HSE06's gap, and each method has its own lowest charge there. The elements have r²SCAN's structures and magnetic orders in each method, but for weak moments and moves worth under 0.05 eV, and any change that r²SCAN found in a larger supercell is added in each. Unless it's noted otherwise, the r²SCAN and rev-vdW-DF2 values are VASP's, shifted by our DFT code's difference from it on single points in r²SCAN. The HSE06 value comes from the same code and supercells as its levels, with no dispersion forces. The rev-vdW-DF2 value comes from single points in VASP on r²SCAN's structures and spins, at each charge within 0.5 eV of the lowest in r²SCAN. HSE06's and rev-vdW-DF2's formation energies haven't been checked against measurements. HSE06's value rests on elemental Y, and a hybrid is poorly suited to a metal with partly filled d bands.", "r²SCAN+rVV10": {"program": "VASP, shifted towards our DFT code", "charge": 0, "energy_eV": -3.6}, "HSE06": {"program": "our DFT code", "charge": 0, "energy_eV": -3.68, "by_charge_with_fermi_level_at_valence_band_top_eV": {"0": -3.68}}, "rev-vdW-DF2": {"program": "VASP, shifted towards our DFT code", "charge": 0, "energy_eV": -3.12}, "agreement": {"on_the_sign": "they agree", "spread_eV": 0.56, "spread_as_percent_of_the_mean_size": 16}}, "explaining_quantities": {"about": "These are for the first supercell, and the charges that came out stable, except those whose energy is only an estimate. Each functional relaxes from the last one's structure, and stops once it's predicted to gain under 8 meV more (16 in r²SCAN, after its first step), so distances may be a few hundredths of an Å off its own minimum, or still the last one's. One k-point can split bonds that should be equal, by as much as 6% for a soft centre in a narrow gap, and so a splitting of that size doesn't show a real distortion. A guest's move off its site may be false too. Orbitals are Kohn–Sham ones at the supercell's one k-point, which misses the band edges, and count from that functional's own valence-band top with no correction for the cell's charge, so they aren't transition levels. The nearest atoms needn't all be bonded.", "host_band_edges_on_r²SCAN+rVV10's_structure_with_the_mean_potentials_aligned": {"r²SCAN+rVV10": {"valence_band_top_eV": 0.0, "conduction_band_bottom_eV": 0.52}, "HSE06": {"valence_band_top_eV": -0.15, "conduction_band_bottom_eV": 0.61}}, "host_static_permittivity_in_r²SCAN_principal_values": [21.2, 119.8, 139.8], "r²SCAN+rVV10": {"moments_and_shares": "within VASP's atomic spheres", "nearest_atoms_of_the_replaced_atom_Å": {"Te": [2.61, 2.69, 2.7]}, "by_charge": {"0": {"nearest_atoms_Å": {"Te": [3.13, 3.13, 3.13, 3.14, 3.34, 3.35], "As": [3.33]}, "guest_off_its_site_Å": 0.85, "largest_move_of_a_host_atom_Å": 0.46, "the_cell's_moment_μB": 0, "highest_filled_orbital": {"eV": -0.17, "percent_on_the_guest": 1}, "lowest_empty_orbital": {"eV": 0.66, "percent_on_the_guest": 4}}}}, "HSE06": {"moments_and_shares": "Hirshfeld's and Voronoi's, in our DFT code", "nearest_atoms_of_the_replaced_atom_Å": {"Te": [2.59, 2.68, 2.69]}, "by_charge": {"0": {"nearest_atoms_Å": {"Te": [3.12, 3.12, 3.13, 3.13, 3.36, 3.36], "As": [3.38]}, "guest_off_its_site_Å": 0.84, "largest_move_of_a_host_atom_Å": 0.47, "the_cell's_moment_μB": 0, "highest_filled_orbital": {"eV": -0.22, "percent_on_the_guest": 1}, "lowest_empty_orbital": {"eV": 0.96, "percent_on_the_guest": 3}}}}, "DD-RSH-CAM": {"moments_and_shares": "Hirshfeld's and Voronoi's, in our DFT code", "nearest_atoms_of_the_replaced_atom_Å": {"Te": [2.6, 2.69, 2.69]}, "by_charge": {"0": {"nearest_atoms_Å": {"Te": [3.13, 3.13, 3.13, 3.13, 3.33, 3.34], "As": [3.39]}, "guest_off_its_site_Å": 0.83, "largest_move_of_a_host_atom_Å": 0.6, "the_cell's_moment_μB": 0, "highest_filled_orbital": {"eV": -0.2, "percent_on_the_guest": 1}, "lowest_empty_orbital": {"eV": 0.86, "percent_on_the_guest": 3}}}}}, "structure": {"host": {"relaxed_in": "r²SCAN+rVV10", "relaxed_by": "our DFT code", "cell": {"a": 14.613, "b": 4.022, "c": 9.989, "beta": 94.73}, "sites": [["As", "4i", 0.1175, 0, 0.4386], ["As", "4i", 0.2951, 0, 0.8586], ["Te", "4i", 0.1283, 0, 0.9679], ["Te", "4i", 0.2785, 0, 0.3361], ["Te", "4i", 0.4653, 0, 0.7121]], "starting_structure": "a measured one from the Crystallography Open Database"}, "defect_in_r²SCAN+rVV10": {"supercell_vectors_Å": [[-0.856, 0.0, 9.952], [7.307, -10.054, 0.024], [7.307, 10.054, 0.024]], "the_16_nearest_atoms_from_the_guest_by_charge_Å": {"0": [["Te", 2.58, 0.0, -1.6], ["Te", -0.85, -2.07, -2.2], ["Te", -0.85, 2.06, -2.2], ["Te", 1.78, 2.05, 1.56], ["Te", 1.78, -2.06, 1.56], ["As", -3.3, 0.0, 0.45], ["Te", -1.92, 1.91, 1.96], ["Te", -1.92, -1.92, 1.96], ["As", 0.15, 4.09, -0.81], ["As", 0.16, -4.1, -0.8], ["As", 1.83, -1.95, -3.43], ["As", 1.83, 1.94, -3.43], ["As", 2.57, 0.0, 3.72], ["Te", 0.04, -0.01, 4.66], ["As", 4.3, -2.01, 0.7], ["As", 4.3, 2.0, 0.7]]}}}, "notes": {"on all the methods": ["Charges from +2 to −2 were calculated, in a supercell of 50 atoms whose images lie 10.0 Å apart. There, at one mean-value k-point, away from Γ, VASP relaxed 63 defect structures with PBEsol, and then, with r²SCAN+rVV10, the best at each charge that the defect held. A relaxation stops, often at its first step in the second functional, once it is predicted to gain under 4 meV more in the first or 8 meV in the second (16 after its first step), and that gain is counted. One that runs out of steps may have up to 50 meV left. The size correction (after Kumagai and Oba) uses a static permittivity of 21 to 140 by axis. Of the structures in PBEsol, 8 began from random distortions on the reported site, at charges of 0 and −1. Where PBEsol left other forms near the best there, the lowest few were relaxed in r²SCAN+rVV10 too. That stage found no clearly lower state that is counted. Since the first supercell's size can decide between close structures, one more of them, at a charge of −1, was relaxed in r²SCAN+rVV10 in a larger one too. No clearly lower state came of that. Each of two sites of As had its own search through the charges. The numbers here are for the site As1, on which the defect costs least in r²SCAN+rVV10, to within 0.1 eV, in mid-gap.", "The levels on the other site are only for information, and are from r²SCAN+rVV10's energies in the first supercell, counted from HSE06's valence-band top. On As2 it costs 0.09 eV less in mid-gap, and has no level in the gap, though that isn't settled. On As2 the levels aren't settled, since at a charge of −1 and −2 a rearrangement reached the far half of the cell. Started from the same rearrangement, the perfect supercell gains nothing that matters in PBEsol, so the rearrangement is the defect's own, and reaches too far for this cell. So a lower state on another site may have been missed.", "An electron that might trap itself beside it wasn't sought.", "Only the nearest neighbours are listed, so longer bonds may be left out.", "An element's sites are numbered in the order in which the structure lists them.", "Every value leaves out spin–orbit coupling, which in r²SCAN+rVV10 narrows the host's gap by 0.14 eV (26%).", "The host was relaxed with its symmetry kept. On a coarser k-mesh that both codes took, VASP's gap with the supercell's PAW files differs from our DFT code's in HSE06 by −0.042 eV (−5.5%), and in DD-RSH-CAM by −0.019 eV (−3.1%). The conduction-band bottom is set by our DFT code's gap, so depths below it from VASP's cells would change by as much against VASP's own.", "DD-RSH-CAM's share of exact exchange comes from the electronic permittivity in r²SCAN, and wasn't made self-consistent. Fitted to the screening in the random-phase approximation on r²SCAN's bands, its inverse range is 1.20 Å⁻¹.", "The search can still miss a lower structure. In 91 settled defects of a random sample, twelve further random starting structures at each charge that they held lowered the least energy at some Fermi level by over 0.1 eV in 11, in r²SCAN's first supercell. The median of those falls was 0.4 eV (17% of the gap), and the largest 1.9 eV. Counting unstable charges too, 27 of 424 states fell by over 0.1 eV. This record's values include no such further random structures.", "To scale any error here, 0.1 eV is 13% of this crystal's gap in HSE06. The tests and other runs of ours that the methods' notes cite mostly used earlier builds of the programs."], "on r²SCAN+rVV10": ["Aligned by the mean electrostatic potential, HSE06's valence-band top lies 0.15 eV below r²SCAN+rVV10's, and its conduction-band bottom 0.09 eV above r²SCAN+rVV10's, whose gap is 0.52 eV with the supercell's settings. Unless it is said below, a deep level stays put while those edges move, so its depth changes by that edge's shift.", "With r²SCAN+rVV10, VASP also relaxed the states that are stable or nearly so in a larger supercell, of 100 atoms whose images lie 14.6 Å apart, and corrected them likewise. That changed their energies by +0.25 eV at 0 and +0.48 eV at −1. In that cell they and the perfect crystal were last relaxed with four k-points in place of one, which by itself changed their energies by up to 0.03 eV, except that a state with a trapped or a widely spread carrier kept one, and takes that change from a state without it. The results include those changes, while the structures are the first cell's. Any other charge takes the change of the nearest one that was repeated. Counting from the valence-band top, the first cell alone gave no level in the gap. A still larger cell might move the formation energy by up to as much again, either way.", "The defect is neutral at every Fermi level, with no level in the gap. No negative state was found to be stable in the gap (though the crossing (0/−1) lies only 0.29 eV inside the conduction band).", "At a charge of −1, where it isn't stable, the last carriers may be the band's own, which only so small a cell holds near the defect.", "The chemical potentials rest on energies at 0 K in r²SCAN+rVV10, by our DFT code, of the elements, the host and any competing phases, each relaxed within its symmetry and searched for lower magnetic states in small cells. Those phases were picked from lists of known and predicted crystals by earlier calculations and learned potentials' estimates, so one may have been missed. Unmeasured cells that seem to be only the host with a little of the guest weren't counted."], "on HSE06": ["Our DFT code then relaxed the perfect cell and two of the defect's structures in HSE06, on the same lattice but without dispersion forces. The perfect cell's atoms moved by up to 0.03 Å, which gained 0.08 eV, and the defect's structures were given the same moves beforehand. The valence-band top and the gap of 0.73 eV are HSE06's by our DFT code for the crystal's own cell, whose atoms were relaxed likewise, but on a k-mesh and with its symmetry kept. That narrowed the gap by 0.03 eV.", "At each structure's end our DFT code searched for a lower electronic state, with the net spin free. The atoms were held in that search, so it can miss a state that is lower only once they have moved. For the states that count it found none more than 0.03 eV lower.", "With r²SCAN+rVV10, VASP also relaxed the states that are stable or nearly so in a larger supercell, of 100 atoms whose images lie 14.6 Å apart, and corrected them likewise. That changed their energies by +0.25 eV at 0 and +0.48 eV at −1. In that cell they and the perfect crystal were last relaxed with four k-points in place of one, which by itself changed their energies by up to 0.03 eV, except that a state with a trapped or a widely spread carrier kept one, and takes that change from a state without it. HSE06 wasn't run in that cell, and its energies at those charges are given the same changes. Any other charge takes the change of the nearest one that was repeated.", "The defect is neutral at every Fermi level, with no level found in the gap. No positive state was found to be stable in the gap. No negative state was found to be stable in the gap (though the crossing (0/−1) lies only 0.28 eV inside the conduction band).", "Counting from the valence-band top, the study from r²SCAN+rVV10's energies, in HSE06's gap of 0.76 eV on r²SCAN's structure, has no level in the gap.", "The defect's own relaxation in HSE06 gained 0.03 eV at 0 and 0.03 eV at −1."], "on DD-RSH-CAM": ["Our DFT code then relaxed the perfect cell and two of the defect's structures in DD-RSH-CAM, on the same lattice but without dispersion forces. The perfect cell's atoms moved by up to 0.02 Å, which gained 0.01 eV, and the defect's structures were given the same moves beforehand. The valence-band top and the gap of 0.60 eV are DD-RSH-CAM's by our DFT code for the crystal's own cell, whose atoms were relaxed likewise, but on a k-mesh and with its symmetry kept. That hardly changed the gap. DD-RSH-CAM's share of exact exchange falls from 100% at short range to 3% at long range, which is the inverse of the crystal's electronic permittivity, and is half way between at 0.4 Å.", "At each structure's end our DFT code searched for a lower electronic state, with the net spin free. The atoms were held in that search, so it can miss a state that is lower only once they have moved. For the states that count it found none more than 0.03 eV lower.", "With r²SCAN+rVV10, VASP also relaxed the states that are stable or nearly so in a larger supercell, of 100 atoms whose images lie 14.6 Å apart, and corrected them likewise. That changed their energies by +0.25 eV at 0 and +0.48 eV at −1. In that cell they and the perfect crystal were last relaxed with four k-points in place of one, which by itself changed their energies by up to 0.03 eV, except that a state with a trapped or a widely spread carrier kept one, and takes that change from a state without it. DD-RSH-CAM wasn't run in that cell, and its energies at those charges are given the same changes. Any other charge takes the change of the nearest one that was repeated.", "The defect is neutral at every Fermi level, with no level found in the gap. No positive state was found to be stable in the gap. No negative state was found to be stable in the gap (though the crossing (0/−1) lies only 0.32 eV inside the conduction band).", "Counting from the valence-band top, the study from r²SCAN+rVV10's energies, in HSE06's gap of 0.8 eV, has no level in the gap.", "The defect's own relaxation in DD-RSH-CAM gained 0.04 eV at 0 and 0.02 eV at −1."]}, "run_times": ["HSE06 single point, with a search for lower states, in our DFT code (50 atoms): 230 s on 8 vCPUs (AMD EPYC).", "HSE06 relaxation, with a search for lower states, in our DFT code, 3 runs (50 atoms): 365 to 1,144 s each on 8 vCPUs (AMD EPYC, Intel Xeon).", "HSE06 band edges of the host in our DFT code (10 atoms): 23 s on 16 vCPUs (AMD EPYC).", "HSE06 relaxation of the host's own cell in our DFT code (10 atoms): 131 s on 8 vCPUs (Intel Xeon).", "HSE06 band edges of the host in our DFT code (10 atoms): 117 s on 8 vCPUs (Intel Xeon).", "DD-RSH-CAM single point, with a search for lower states, in our DFT code (50 atoms): 288 s on 8 vCPUs (AMD EPYC).", "DD-RSH-CAM relaxation, with a search for lower states, in our DFT code, 4 runs (50 atoms): 277 to 739 s each on 8 vCPUs (AMD EPYC).", "DD-RSH-CAM band edges of the host in our DFT code (10 atoms): 25 s on 16 vCPUs (AMD EPYC).", "DD-RSH-CAM relaxation of the host's own cell in our DFT code (10 atoms): 118 s on 8 vCPUs (Intel Xeon).", "DD-RSH-CAM band edges of the host in our DFT code (10 atoms): 53 s on 8 vCPUs (AMD EPYC).", "HSE06 single point of a reference in our DFT code, 2 runs (2 atoms): 20 to 28 s each on 8 vCPUs (AMD EPYC).", "r²SCAN+rVV10 single point, with a search for lower states, in our DFT code, 2 runs (50 atoms): 73 to 230 s each on 8 vCPUs (AMD EPYC, Intel Xeon).", "r²SCAN+rVV10 single point of a reference in our DFT code, 2 runs (2 atoms): 8 to 9 s each on 8 vCPUs (AMD EPYC, Intel Xeon)."]}